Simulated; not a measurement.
{"what": "The passage of one Ti atom through monolayer h-BN with a divacancy.", "series": ["Metals through monolayer h-BN with a divacancy (the metal changes)", "Ti through openings in monolayer h-BN (the opening changes)", "Ti through sheets with a divacancy (the sheet changes)"], "method": "Plane-wave PAW DFT in our DFT code, with a smooth cutoff about 510 eV, Gaussian smearing of 0.01 eV, a dipole correction and a search for lower electronic states at each minimum and top. Structures, and every value that names no other method, are from r²SCAN+rVV10 on Γ alone, at its own lattice constant. The values of HSE06+rVV10, rev-vdW-DF2, RPBE are single points at those structures, and not their own minima or saddles. HSE06's rVV10 has our DFT code's own fitted damping. RPBE has no dispersion. The periodic cell is neutral, with one guest, and the sheet free-standing, with no substrate, metal film or field. Energies are static, with no zero-point or thermal terms, and with collinear spin and no spin–orbit coupling.", "search": "The learned potential PET-MAD-S 1.6 proposed the structures: it dropped the atom on up to ten spots of each face (or of one, where they're alike) and put it at 16 random places in the sheet, all within 2.5 Å of the defect's middle, and relaxed 9 ways through, of which 1 had its minima relaxed in DFT. The minima and tops given here were then relaxed in r²SCAN+rVV10, with every atom free and the cell fixed, the tops by a climbing elastic band. The atom was also dropped into the widest channel in r²SCAN+rVV10 itself. The path is the lowest over all those hops, which may be joined through copies by symmetry. Hops that looked far lower than the highest weren't climbed. No path was tried on which the atom stays behind in place of one of the sheet's, so a lower route may exist.", "lab_check": "The barriers are unchecked, as we found no measured one for a metal's passage through a known opening. Against related measurements, mostly on supported sheets or bulk crystals, r²SCAN+rVV10 missed two of our marks. Taking a top under the free atom's energy plus 0.3 eV as passable, it gave 4 of 5 reported outcomes (3 of them inferred with DFT's help), but not the only one that was blocked, Au at bilayer silica. For K on graphene it gave a binding 46% (0.46 eV) stronger, and a height just over 7% lower, than those on graphite, against marks of 25% and 7%. It met our marks on 6 bond lengths in graphene's holes (1.2% off on average; 4 are EXAFS fits of N-doped carbon powders) and on adatoms' sites and magnetism (5 of 6 right, but not Co's site).", "known_errors": "The search can miss a lower path or minimum. A second one, with other random starts and twice the effort, moved 5 of 58 random cases' barriers by over 0.1 eV: one down by 0.4 eV (53%), and four up by 8 to 14%. Another learned potential led DFT to a barrier over 0.1 eV lower in 2 of 27 (by 4 to 5%), and to such a deeper minimum in 1 of 28 (by 7% of its binding). Cells about twice as large moved 10 barriers by 0.05 eV on average (1.5% of their mean, but 45% of the smallest), and their binding energies by up to 7%, though the cases that depend most on the k-mesh weren't among them. In 4 cases VASP, on the same structures, differed by up to 0.02 eV in the barrier (at most 8%) and up to 0.13 eV in the binding energy (29% of that one).", "definitions": "A minimum counts if the guest has pulled none of the sheet's atoms from its place and lies within 3.3 Å of the defect's axis, or else only where no other was found. A landing is the lowest such one that an atom dropped from that side relaxed into, which can lie within the sheet, or at which the proposed paths stopped at over 0.5 Å from the middle on that side, if the way from there has the same top. A barrier is the path's top over that landing, so it leaves out the energy to get away again afterwards. The binding energy is the free atom's and the empty sheet's, less that of the deepest minimum that counts, which needn't lie on the path. A height is over the sheet's middle plane, as that lies about the atom. The solid metal is hcp Ti.", "empty_sheet": {"cell": "B35N35", "unstrained_lattice_constant_A": 2.499, "faces_are_alike": true, "widest_straight_channel_radius_to_the_nuclei_A": 1.9, "buckling_A": 0.02, "cell_moment_muB": {"r²SCAN+rVV10": 0.0, "HSE06+rVV10": 0.0, "rev-vdW-DF2": 0.0, "RPBE": 0.0}, "highest_filled_and_lowest_empty_level_from_the_upper_vacuum_eV": {"r²SCAN+rVV10": [-6.04, -4.43], "HSE06+rVV10": [-6.59, -4.02]}, "about": "This is the lowest form that was found from starts near the plain cut. One whose atoms have hopped to other sites could be lower.", "largest_move_as_the_opening_relaxed_A": 0.24}, "free_atom_moment_muB": {"r²SCAN+rVV10": 4.0, "HSE06+rVV10": 2.0, "rev-vdW-DF2": 3.47, "RPBE": 3.67}, "outcome": "In r²SCAN+rVV10 the opening holds the atom 7.8 eV more tightly than the perfect sheet does, so getting away costs more than passing.", "energies": {"barrier_from_above_eV": {"r²SCAN+rVV10": 0.63, "HSE06+rVV10": 0.64, "rev-vdW-DF2": 0.64, "RPBE": 0.68}, "binding_energy_eV": {"r²SCAN+rVV10": 8.67, "HSE06+rVV10": 8.71, "rev-vdW-DF2": 8.79, "RPBE": 8.05}, "top_over_the_free_atom_eV": {"r²SCAN+rVV10": -8.04, "HSE06+rVV10": -8.07, "rev-vdW-DF2": -8.15, "RPBE": -7.37}, "deepest_minimum_over_the_solid_metal_eV": {"r²SCAN+rVV10": -3.79}, "top_over_the_solid_metal_eV": {"r²SCAN+rVV10": -3.16}, "deepest_minimum_over_an_adatom_on_the_perfect_sheet_eV": {"r²SCAN+rVV10": -7.83, "HSE06+rVV10": -8.01, "rev-vdW-DF2": -7.88, "RPBE": -7.68}, "top_over_an_adatom_on_the_perfect_sheet_eV": {"r²SCAN+rVV10": -7.2, "HSE06+rVV10": -7.38, "rev-vdW-DF2": -7.24, "RPBE": -7.0}}, "agreement": {"barrier_from_above": "The 4 functionals span 0.05 eV (8% of r²SCAN+rVV10's value), and agree on the sign.", "binding_energy": "The 4 functionals span 0.74 eV (9% of r²SCAN+rVV10's value), and agree on the sign.", "top_over_the_free_atom": "The 4 functionals span 0.78 eV (10% of r²SCAN+rVV10's value), and agree on the sign."}, "rates": {"about": "log₁₀ of the passages a second of an atom at the upper landing, by Arrhenius's law with an assumed, and not calculated, attempt frequency of 10¹³ per second. It leaves out getting away on the far side, and the atom's leaving by easier ways.", "at_100_C": {"r²SCAN+rVV10": 4.5, "HSE06+rVV10": 4.4, "rev-vdW-DF2": 4.4, "RPBE": 3.8, "spread_in_decades": 0.7}, "at_400_C": {"r²SCAN+rVV10": 8.3, "HSE06+rVV10": 8.2, "rev-vdW-DF2": 8.2, "RPBE": 7.9, "spread_in_decades": 0.4}}, "landing_from_above": {"height_A": 0.98, "nearest_neighbours_A": {"N": [1.93, 1.93], "B": [2.35, 2.35]}, "guest_hirshfeld_moment_muB": 1.4, "guest_bader_charge_e": 1.47, "largest_move_of_a_sheet_atom_A": 0.43, "cell_moment_muB": {"r²SCAN+rVV10": 2.0, "HSE06+rVV10": 2.0, "rev-vdW-DF2": 2.0, "RPBE": 2.0}, "highest_filled_and_lowest_empty_level_from_the_upper_vacuum_eV": {"r²SCAN+rVV10": [-3.78, -2.61], "HSE06+rVV10": [-4.43, -2.37]}}, "top_of_the_path": {"height_A": 0.0, "nearest_neighbours_A": {"N": [1.87, 1.87], "B": [2.24, 2.24, 2.55, 2.55]}, "guest_hirshfeld_moment_muB": 1.31, "guest_bader_charge_e": 1.49, "largest_move_of_a_sheet_atom_A": 0.6, "cell_moment_muB": {"r²SCAN+rVV10": 2.0, "HSE06+rVV10": 2.0, "rev-vdW-DF2": 2.0, "RPBE": 2.0}, "highest_filled_and_lowest_empty_level_from_the_upper_vacuum_eV": {"r²SCAN+rVV10": [-3.92, -2.63], "HSE06+rVV10": [-4.5, -2.38]}, "energy_of_bending_the_sheet_alone_eV": 1.02}, "path": {"about": "From above to below, in r²SCAN+rVV10. Energies count from the landing from above, and the images' include the smearing's entropy.", "steps": [{"minimum_eV": 0.0, "height_A": 0.98, "nearest_neighbours_A": {"N": [1.93, 1.93], "B": [2.35, 2.35]}}, {"hop": "climbed", "top_eV": 0.63, "images_height_A": [0.98, 0.85, 0.0, -0.83, -0.98], "images_eV": [0.0, 0.06, 0.63, 0.07, 0.0], "images_cell_moment_muB": [2.0, 2.0, 2.0, 2.0, 2.0]}, {"minimum_eV": 0.0, "height_A": -0.98, "nearest_neighbours_A": {"N": [1.93, 1.93], "B": [2.35, 2.35]}}], "crosses_this_far_from_the_axis_A": 0.4}, "structures": {"about": "Cartesian positions in Å, from r²SCAN+rVV10, of the guest and of 24 of the sheet's atoms about its way.", "cell": [[14.996, 0.0, 0.0], [-7.498, 12.987, 0.0], [0.0, 0.0, 14.0]], "empty": ["B -1.95 2.53 0.00", "N -0.71 1.88 0.00", "N -1.90 3.98 0.00", "B 1.90 -3.95 0.00", "B 0.79 -1.63 0.00", "N 1.93 -2.51 0.00", "B 1.81 0.13 0.00", "N 3.14 -0.41 0.00", "B 0.60 2.41 0.00", "N 1.81 1.63 0.00", "B -0.63 4.66 0.00", "N 0.61 3.90 0.00", "B 3.19 -1.84 0.00", "B 4.37 0.33 0.00", "B 3.07 2.43 0.00", "N -4.39 -0.34 0.00", "B -4.35 -1.78 0.00", "N -3.07 -2.48 0.00", "B -3.17 0.42 0.00", "N -1.98 -0.32 -0.01", "N -3.20 1.85 0.00", "B -0.57 -3.87 0.00", "B -1.79 -1.72 0.00", "N -0.51 -2.38 0.00"], "landing_from_above": ["Ti -0.26 0.15 1.18", "B -1.86 2.54 0.25", "N -0.60 1.89 0.41", "N -1.87 3.98 0.07", "B 1.87 -3.97 -0.01", "B 0.64 -1.79 0.21", "N 1.87 -2.52 0.07", "B 1.87 0.34 0.21", "N 3.12 -0.36 0.08", "B 0.62 2.56 0.17", "N 1.87 1.79 0.13", "B -0.63 4.70 -0.01", "N 0.64 3.99 0.00", "B 3.13 -1.81 0.04", "B 4.37 0.36 0.00", "B 3.13 2.52 0.01", "N -4.38 -0.37 0.06", "B -4.38 -1.81 -0.01", "N -3.14 -2.55 -0.01", "B -3.12 0.34 0.24", "N -1.93 -0.43 0.40", "N -3.11 1.80 0.22", "B -0.62 -3.97 0.01", "B -1.91 -1.82 0.16", "N -0.61 -2.52 0.13"], "top_of_the_path": ["Ti -0.34 0.20 0.00", "B -1.90 2.56 0.25", "N -0.66 1.94 0.60", "N -1.89 4.00 0.15", "B 1.89 -3.98 0.04", "B 0.74 -1.76 0.10", "N 1.92 -2.54 0.09", "B 1.90 0.24 -0.10", "N 3.16 -0.40 -0.09", "B 0.60 2.55 0.32", "N 1.82 1.72 0.15", "B -0.63 4.70 0.15", "N 0.63 3.98 0.18", "B 3.18 -1.83 0.00", "B 4.39 0.35 -0.04", "B 3.09 2.48 0.08", "N -4.41 -0.36 -0.14", "B -4.38 -1.80 -0.15", "N -3.13 -2.54 -0.18", "B -3.17 0.37 -0.24", "N -2.01 -0.40 -0.59", "N -3.13 1.81 0.00", "B -0.60 -3.92 -0.08", "B -1.91 -1.79 -0.32", "N -0.57 -2.44 -0.15"]}, "run_times": ["relaxation with r²SCAN+rVV10 in our DFT code (2 atoms): 4 s on 8 vCPUs (AMD EPYC).", "starting structures, relaxed by the learned potential PET-MAD-S 1.6 (70 atoms): 67 s on 4 vCPUs (AMD EPYC).", "r²SCAN+rVV10 relaxations in our DFT code, with searches for lower electronic states, 21 runs (70 to 71 atoms): 45 to 334 s each on 16 vCPUs (AMD EPYC).", "a search for resting places and paths, by the learned potential PET-MAD-S 1.6 (71 atoms): 601 s on 8 vCPUs (AMD EPYC).", "r²SCAN+rVV10 climbing elastic band in our DFT code, with a search for lower electronic states at its top, 2 runs (71 atoms): 603 to 838 s each on 16 vCPUs (AMD EPYC).", "single points in our DFT code, with searches for lower electronic states, by r²SCAN+rVV10, rev-vdW-DF2, RPBE, 4 runs (1 to 71 atoms): 96 to 505 s each on 16 vCPUs (AMD EPYC).", "HSE06+rVV10 single point in our DFT code, started from r²SCAN+rVV10's, with searches for lower electronic states, 3 runs (70 to 71 atoms): 25 to 30 s each on one H200.", "single points in our DFT code, with searches for lower electronic states, by r²SCAN+rVV10 (70 atoms): 48 s on 16 vCPUs (AMD EPYC).", "HSE06+rVV10 single point in our DFT code, started from r²SCAN+rVV10's, with searches for lower electronic states (1 atoms): 19 s on one H100.", "r²SCAN+rVV10 single points of the free atom in our DFT code, from 2 starts of its spin, with searches for lower electronic states (1 atoms): 123 s on 8 vCPUs (AMD EPYC).", "rev-vdW-DF2 single points of the free atom in our DFT code, from 2 starts of its spin, with searches for lower electronic states (1 atoms): 105 s on 8 vCPUs (Intel Xeon).", "RPBE single points of the free atom in our DFT code, from 2 starts of its spin, with searches for lower electronic states (1 atoms): 50 s on 8 vCPUs (AMD EPYC).", "HSE06+rVV10 single points of the free atom in our DFT code, from 2 starts of its spin, with searches for lower electronic states (1 atoms): 210 s on 8 vCPUs (AMD EPYC).", "r²SCAN+rVV10 relaxation of the solid metal in our DFT code (2 atoms): 12 s on 8 vCPUs (AMD EPYC)."]}